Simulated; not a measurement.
{"formula": "RhPtGe2", "space_group": "Pmc2_1", "property": "Bader charges", "method": {"name": "r²SCAN, with Bader's analysis of the density", "program": "our DFT code", "known_error": "In our tests on over 100 crystals, our DFT code's and VASP's mean charges of an element differed by 0.01 e in the median, and by about 0.3 e at most, in perchlorates, where our DFT code's match a calculation with all the electrons."}, "notes": ["Sites are numbered by element in the order of the structure's list, and are given only where an element's atoms differ by 0.05 e or more.", "A Bader charge is not an oxidation state: in a salt it's usually smaller, and in an alloy it also counts how the atoms share the space.", "Our own script averages the atoms' charges, and gives any maximum of the density on a bond between two like atoms of a non-metal or metalloid to those atoms.", "Electrons between the atoms, as in an electride, count as an atom's unless the density has a maximum there.", "The values leave out spin–orbit coupling."], "values": {"mean_charges_e": {"Rh": -0.41, "Pt": -0.66, "Ge": 0.54}, "charges_of_unlike_sites_e": {"Ge1": 0.56, "Ge2": 0.51}, "mean_basin_volumes_Å3": {"Rh": 16.4, "Pt": 19.2, "Ge": 13.7}}, "structure": {"cell": {"a": 3.622, "b": 6.237, "c": 5.572}, "sites": [["Rh", "2a", 0, 0.0494, 0], ["Pt", "2b", 0.5, 0.4456, 0.0022], ["Ge", "2a", 0, 0.3223, 0.6836], ["Ge", "2b", 0.5, 0.1566, 0.3068]], "relaxed_in": "r²SCAN", "starting_structure": "a calculated one from the Open Quantum Materials Database"}, "ground_state": {"method": "r²SCAN", "program": "our DFT code", "energy_above_hull_meV_per_atom": 0, "magnetic_order": "none"}, "run_times": {"this_property": ["Our DFT code, r²SCAN single point with Bader charges (8 atoms, 672 k-points): 1.8 min on 4 vCPUs (Intel Xeon)."]}}